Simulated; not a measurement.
{"film": "amorphous In–Ga–Zn oxide (In:Ga:Zn = 2:1:1)", "defect": "one added H", "method": "Plane-wave PAW DFT in VASP 6.6.1, with the potentials In_d, Ga_d_GW, Zn, O and H, at 450 eV, in a periodic amorphous cell of about 72 metal atoms, made self-consistent at the one k-point (¼, ¼, ¼). Each run begins with a rough one in PBEsol, which in a charged cell gives a BRMIX warning, as it starts from neutral atoms. Every run is a single point at a structure that r²SCAN relaxed in our DFT code, in a cell that a learned potential had quenched. A defect's structure is a minimum from a search about one site. It needn't be the lowest there, nor its charge the stable one. The cell has one defect for about 100 O, and a uniform background cancels any charge. Its O are matched to the perfect film's by the least movement, which also names any vacant site, and a distance from the defect is from the nearest of that site and its H. The O K edge is the absorption of X-rays by one O's 1s electron, in the dipole approximation, as the mean of three polarisations. The cell is made self-consistent, without spin, with a whole 1s electron or half of one taken from that O and from the cell, in the meta-GGA r²SCAN or LAK. With that density held, the empty levels are found at four special k-points. A line's energy is its level, plus the cost in total energy of the whole hole in the same functional, plus one constant for each method, which puts crystalline ZnO's highest peak at 537.6 eV, the median of seven published spectra, which span 1.1 eV. Lines are Gaussians, 1 eV wide at half height, and there are no vibrations or excitations of a second electron. Everything is for 528 to 548 eV. The edge is where the cross-section first reaches 0.25 Mb, the mean energy is weighted by it, and a peak is a maximum that stands out by 3% of the highest. An initial-state shift is the depth of r²SCAN's 1s level with no hole, less the mean in the perfect cell. For that, the levels of the half of the atoms that lie furthest from the defect are aligned with the perfect cell's. The O is the hydroxyl's, or at a vacancy the one within 4 Å whose level the vacancy changes most, up or down. It's compared with the O at the same site of the perfect film. A film's spectrum would be the mean over all its O. The initial-state shifts aren't corrected for the charged defect's periodic images or background. In, Ga and Zn count as bonded to O within 2.65, 2.35 and 2.5 Å, and to H within 2.45, 2.2 and 2.25, and H to O within 1.3.", "film's_making": "The film is modelled by 8 cubic, periodic and stoichiometric cells of 171 atoms, with no surface and no hydrogen of their own. A learned potential cooled each from a melt, at 10 K/ps from 1,900 to 700 K, at no pressure. r²SCAN relaxed the cells to zero pressure, though a cube keeps a shear stress of about 1 GPa, and aged them: it put a vacancy (neutral, and +2) or a proton at each O, or a hydride beside each metal atom, relaxed, undid that and relaxed again, and kept any form that was over 0.04 eV lower with no O–O or metal–metal bond. A wider search can still find lower ones. A sputtered or ALD film isn't made so, and its structure may differ.", "known_errors": "At three sites in r²SCAN with a whole hole, a 3×3×3 mesh in place of the four k-points changed the cross-section by 1% on average, and moved the edge and peaks by at most 0.1 eV, though a faint peak can come or go. No larger cell was tried, and no second code has repeated a spectrum.", "lab_check": "Six measured peaks of crystalline β-Ga₂O₃, In₂O₃ and Mg(OH)₂ were compared with our nearest ones. On the scale that we had fixed beforehand, from the highest peaks of ZnO and MgO, r²SCAN's with a whole hole were 1.0 eV off on average, or 30% of the peaks' spacing, which misses our bar of 15%. That matched different peaks of MgO, so after seeing the spectra we set the scale here on ZnO alone. On it the miss is 0.5 eV (15%) with a whole hole in either functional, which is no fresh test. Half a hole does as well on the oxides, but gives no separate first peak in the hydroxide. The heights weren't checked, and we found no measured spectrum of a film like these or of a defect.", "series": "O K edges: added H atoms in amorphous In–Ga–Zn oxide (In:Ga:Zn = 2:1:1)", "cell": {"name": "cell 6, site 131", "atoms_with_no_defect": "In36 Ga18 Zn18 O99", "side_Å": 13.0, "film's_density_g/cm³": 6.1}, "charge": "+1", "hydrogen_is": "a hydroxyl", "atoms_within_4_Å_of_the_defect_or_described_below,_by_their_numbers_in_this_cell,_xyz_in_Å": "H 171: 0.00 0.00 0.00; O 82: 0.43 -0.41 0.82; O 151: -0.83 0.93 -0.94; Ga 38: 1.78 -1.69 0.54; In 28: -2.39 0.91 0.44; In 31: 0.84 2.36 -0.72; Zn 63: -0.86 -1.66 2.04; O 77: 1.72 -1.82 -1.26; In 24: 1.10 0.67 2.60; O 152: -1.60 -2.48 0.44; O 78: 0.98 2.49 1.35; O 146: 2.70 1.17 -0.81; In 17: -0.03 -2.21 -2.35; O 157: -2.45 -0.39 2.13; O 117: 0.53 -0.44 -3.26; In 16: 2.43 -0.09 -2.40; In 25: -0.96 1.17 -3.14; O 93: 0.75 -1.42 3.13; O 107: 3.12 -0.94 1.52; O 131: 0.80 2.18 -2.86; O 114: -3.66 -0.58 -0.63; O 105: -2.12 2.88 1.21; O 130: 1.44 -3.47 0.95", "about_this_form": ["A wider search in r²SCAN has since found a lower form at this site and charge."], "O": "atom 82", "is": "a hydroxyl's O", "neighbours_(and_how_many_O_each_metal_has)": "Ga at 1.89 Å (4 O), Zn at 2.17 Å (5 O), In at 2.19 Å (5 O); H at 1.012 Å", "from_the_defect_Å": 1.01, "in_the_perfect_film": "Ga at 1.86 Å (4 O), In at 2.10 Å (5 O), Zn at 2.12 Å (4 O), In at 2.53 Å (6 O)", "moved_from_there_Å": 0.23, "initial-state_shift_in_r²SCAN_eV": 0.95, "of_which_the_change_from_the_perfect_film_eV": 1.12, "absorption_in_the_perfect_film": {"cross-section_in_Mb_at_every_0.5_eV_from_528_eV": {"r²SCAN, whole hole": "0.00 0.00 0.00 0.00 0.00 0.02 0.07 0.20 0.36 0.52 0.70 0.94 0.97 0.76 0.69 0.78 0.82 0.73 0.65 0.71 0.80 0.85 0.81 0.68 0.54 0.44 0.38 0.33 0.31 0.34 0.40 0.46 0.42 0.39 0.39 0.40 0.39 0.41 0.40 0.38 0.38", "r²SCAN, half a hole": "0.00 0.00 0.00 0.00 0.02 0.06 0.15 0.26 0.37 0.48 0.64 0.82 0.90 0.86 0.84 0.90 0.90 0.82 0.78 0.84 0.98 1.06 1.01 0.86 0.73 0.62 0.48 0.40 0.40 0.45 0.52 0.50 0.46 0.46 0.47 0.46 0.48 0.46 0.42 0.41 0.45", "LAK, whole hole": "0.00 0.00 0.00 0.00 0.00 0.02 0.08 0.21 0.36 0.50 0.68 0.91 0.94 0.73 0.67 0.77 0.80 0.70 0.62 0.67 0.76 0.81 0.77 0.66 0.52 0.43 0.38 0.33 0.31 0.34 0.40 0.46 0.42 0.38 0.39 0.39 0.37 0.39 0.39 0.36 0.36"}, "peaks_in_eV_(and_Mb)": {"r²SCAN, whole hole": "533.8 (1.00), 535.9 (0.82), 538.5 (0.85), 543.5 (0.46)", "r²SCAN, half a hole": "534.1 (0.90), 535.7 (0.91), 538.5 (1.06), 543.1 (0.52)", "LAK, whole hole": "533.8 (0.97), 535.8 (0.81), 538.5 (0.81), 543.5 (0.46)"}, "edge_eV": {"r²SCAN, whole hole": 531.66, "r²SCAN, half a hole": 531.45, "LAK, whole hole": 531.64}, "mean_energy_eV": {"r²SCAN, whole hole": 538.63, "r²SCAN, half a hole": 538.8, "LAK, whole hole": 538.63}}, "absorption_with_the_defect": {"cross-section_in_Mb_at_every_0.5_eV_from_528_eV": {"r²SCAN, whole hole": "0.00 0.00 0.00 0.00 0.00 0.00 0.00 0.00 0.01 0.02 0.08 0.19 0.30 0.44 0.68 0.86 0.79 0.67 0.76 0.87 0.90 0.94 1.16 1.35 1.30 1.22 1.07 0.85 0.66 0.51 0.39 0.36 0.37 0.39 0.39 0.36 0.35 0.38 0.41 0.41 0.38", "r²SCAN, half a hole": "0.00 0.00 0.00 0.00 0.00 0.00 0.00 0.01 0.02 0.06 0.13 0.19 0.26 0.39 0.56 0.69 0.72 0.70 0.71 0.76 0.76 0.76 0.90 1.06 1.20 1.32 1.35 1.32 1.19 0.89 0.69 0.62 0.58 0.54 0.49 0.48 0.49 0.51 0.52 0.50 0.44", "LAK, whole hole": "0.00 0.00 0.00 0.00 0.00 0.00 0.00 0.00 0.00 0.02 0.07 0.17 0.28 0.40 0.63 0.84 0.82 0.68 0.74 0.86 0.92 0.94 1.11 1.32 1.27 1.17 1.05 0.84 0.64 0.51 0.40 0.35 0.36 0.38 0.39 0.36 0.35 0.36 0.39 0.40 0.37"}, "peaks_in_eV_(and_Mb)": {"r²SCAN, whole hole": "535.6 (0.87), 539.6 (1.35)", "r²SCAN, half a hole": "540.9 (1.35), 547.0 (0.52)", "LAK, whole hole": "535.7 (0.86), 539.6 (1.33)"}, "edge_eV": {"r²SCAN, whole hole": 533.75, "r²SCAN, half a hole": 533.93, "LAK, whole hole": 533.84}, "mean_energy_eV": {"r²SCAN, whole hole": 539.93, "r²SCAN, half a hole": 540.57, "LAK, whole hole": 539.95}}, "change_from_the_perfect_film_eV": {"edge": {"r²SCAN, whole hole": 2.09, "r²SCAN, half a hole": 2.48, "LAK, whole hole": 2.2}, "mean energy": {"r²SCAN, whole hole": 1.31, "r²SCAN, half a hole": 1.77, "LAK, whole hole": 1.32}}, "run_times": ["r²SCAN ground state, with core levels and field gradients, in VASP, 2 runs (171 to 172 atoms): 655 to 719 s each on 16 vCPUs (AMD EPYC, Intel Xeon).", "r²SCAN single point with a core hole, and its absorption at that density, in VASP, 2 runs (171 to 172 atoms): 2,301 to 3,788 s each on 16 vCPUs (AMD EPYC).", "r²SCAN single point with half a core hole, and its absorption at that density, in VASP, 2 runs (171 to 172 atoms): 2,330 to 2,847 s each on 16 vCPUs (AMD EPYC, Intel Xeon).", "LAK single point with a core hole, and its absorption at that density, in VASP, 2 runs (171 to 172 atoms): 1,862 to 3,013 s each on 16 vCPUs (AMD EPYC).", "LAK ground state, with core levels and field gradients, in VASP, 2 runs (171 to 172 atoms): 664 to 789 s each on 16 vCPUs (AMD EPYC)."]}